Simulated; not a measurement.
{"material": "amorphous Ga₀.₆Er₀.₄O₁.₀₉N₀.₂₇ on 4H-SiC", "family": "amorphous insulators on GaN and silicon carbide", "design": {"channel": "4H-SiC", "host": "Ga", "guest": "Er", "share": 0.4, "nitrogen": 0.2}, "what": "one periodic stack of amorphous Ga₀.₆Er₀.₄O₁.₀₉N₀.₂₇ and 4H-SiC(0001), with two interfaces", "formula": "Er18Ga27C120H24N15O57Si120", "method": "Quenched from the melt with the learned potential PET-MAD, and partly relaxed in r²SCAN (our DFT code) with the channel's inner planes held. The barriers use this stack's line-up, HSE06 edges for the channel, and dielectric-dependent PBE0 edges for the vibrating glass. The channel is two mirrored halves, whose backs are capped with hydrogen and face each other across a gap.", "check_against_measurements": {"summary": "Barriers for holes were compared with 18 photoemission values from three groups, mostly of simple oxides on GaN. A change of insulator within one group's values was 0.63 eV off, against 1.03 eV for predicting no change, but among the metal oxides alone it was hardly better than predicting no change. Barriers for electrons failed the same check (1.6 eV off, no better than no change), and oxynitrides, the interface's own dipole and the other properties are unchecked.", "properties": {"barrier for holes": {"bar": "missed, with an error in a change of 0.63 eV, where 0.5 was allowed and predicting no change gives 1.03", "least_change_taken_as_resolved": "0.65 eV"}}, "failed": {"barrier for electrons": "an error in a change of 1.63 eV, against a bar of 0.50 and 1.60 for predicting no change"}}, "known_limit": "Against 12 measured cases on GaN and SiC, ten of this method's conduction edges were within about 0.8 eV, as often high as low. MgO's was about 3 eV too low, and that of an oxide of Al and Ti 1.5 eV too high. So a change in the barrier for electrons between insulators was no better than predicting none. Where our DFT code holds a lanthanide's 4f shell in the core, it uses pslibrary's PAW files with an added f projector. That projector was set by agreement with VASP, so a repeat in VASP isn't wholly independent.", "caveats": ["The learned potential treated Er as Y. DFT has Er with its 4f shell in the core, so the edges leave out any 4f levels.", "By our own rule, a cell is partly crystallised if its cations' strongest Bragg peak is over half a perfect crystal's. Glassy ones have 0.15 to 0.4 of it, and some lie between.", "The hybrid's gaps of these glasses can miss those of real films by about 2 eV either way. Silica's is 9.9 eV against a measured 8.9 (Afanas'ev and Stesmans, 2000), and MgO's barriers on GaN are 2.3 eV for holes and 0.1 for electrons, against a measured 1.2 and 2.8 (Supardan and colleagues, 2019)."], "quench_ps": 13.8, "partly_crystallised": false, "strongest_bragg_peak_of_the_cations": 0.258, "barriers_ev": {"electrons": -0.018, "holes": 1.151}, "r2scan_gap_at_one_k_point_ev": 2.551, "largest_force_left_ev_angstrom": 0.086, "structure_from_learned_potential": {"lattice_angstrom": [[9.228, 5.328, 0.0], [-9.228, 5.328, 0.0], [0.0, 0.0, 45.866]], "sites_fractional": [["Si", 0.0037, 0.5014, 0.5987], ["Si", 0.1656, 0.8328, 0.5983], ["Si", 0.9998, 0.9986, 0.5972], ["Si", 0.1619, 0.3306, 0.598], ["Si", 0.3364, 0.6674, 0.5982], ["Si", 0.3325, 0.1697, 0.5989], ["Si", 0.5024, 0.501, 0.5961], ["Si", 0.6671, 0.8366, 0.5969], ["Si", 0.4973, 0.0009, 0.5986], ["Si", 0.6645, 0.331, 0.5976], ["Si", 0.8361, 0.6688, 0.5952], ["Si", 0.8339, 0.1672, 0.5969], ["C", 0.1689, 0.6673, 0.5847], ["C", 0.3317, 0.0011, 0.5848], ["C", 0.1654, 0.1667, 0.5843], ["C", 0.3326, 0.4987, 0.5846], ["C", 0.4992, 0.8347, 0.584], ["C", 0.5003, 0.3335, 0.5834], ["C", 0.6681, 0.669, 0.5833], ["C", 0.8346, 0.0012, 0.5834], ["C", 0.6653, 0.1656, 0.5845], ["C", 0.8346, 0.4988, 0.5844], ["C", 0.0019, 0.8342, 0.5832], ["C", 0.9992, 0.3348, 0.5837], ["Si", 0.1671, 0.6667, 0.543], ["Si", 0.3329, 0.0001, 0.5432], ["Si", 0.1664, 0.1667, 0.5429], ["Si", 0.3329, 0.4997, 0.5429], ["Si", 0.4995, 0.8337, 0.5428], ["Si", 0.4998, 0.333, 0.5426], ["Si", 0.6667, 0.6671, 0.5422], ["Si", 0.8337, 0.0004, 0.5424], ["Si", 0.666, 0.1663, 0.5428], ["Si", 0.8337, 0.4993, 0.5428], ["Si", 0.0007, 0.8338, 0.5422], ["Si", 0.9999, 0.3338, 0.5426], ["C", 0.1667, 0.5, 0.529], ["C", 0.3333, 0.8333, 0.529], ["C", 0.1667, 1.0, 0.529], ["C", 0.3333, 0.3333, 0.529], ["C", 0.5, 0.6667, 0.529], ["C", 0.5, 0.1667, 0.529], ["C", 0.6667, 0.5, 0.529], ["C", 0.8333, 0.8333, 0.529], ["C", 0.6667, 1.0, 0.529], ["C", 0.8333, 0.3333, 0.529], ["C", 0.0, 0.6667, 0.529], ["C", 0.0, 0.1667, 0.529], ["Si", 0.1667, 0.5, 0.4877], ["Si", 0.3333, 0.8333, 0.4877], ["Si", 0.1667, 1.0, 0.4877], ["Si", 0.3333, 0.3333, 0.4877], ["Si", 0.5, 0.6667, 0.4877], ["Si", 0.5, 0.1667, 0.4877], ["Si", 0.6667, 0.5, 0.4877], ["Si", 0.8333, 0.8333, 0.4877], ["Si", 0.6667, 1.0, 0.4877], ["Si", 0.8333, 0.3333, 0.4877], ["Si", 0.0, 0.6667, 0.4877], ["Si", 0.0, 0.1667, 0.4877], ["C", 0.1667, 0.6667, 0.4739], ["C", 0.3333, 0.0, 0.4739], ["C", 0.1667, 0.1667, 0.4739], ["C", 0.3333, 0.5, 0.4739], ["C", 0.5, 0.8333, 0.4739], ["C", 0.5, 0.3333, 0.4739], ["C", 0.6667, 0.6667, 0.4739], ["C", 0.8333, 0.0, 0.4739], ["C", 0.6667, 0.1667, 0.4739], ["C", 0.8333, 0.5, 0.4739], ["C", 0.0, 0.8333, 0.4739], ["C", 0.0, 0.3333, 0.4739], ["Si", 0.1667, 0.6667, 0.4328], ["Si", 0.3333, 0.0, 0.4328], ["Si", 0.1667, 0.1667, 0.4328], ["Si", 0.3333, 0.5, 0.4328], ["Si", 0.5, 0.8333, 0.4328], ["Si", 0.5, 0.3333, 0.4328], ["Si", 0.6667, 0.6667, 0.4328], ["Si", 0.8333, 0.0, 0.4328], ["Si", 0.6667, 0.1667, 0.4328], ["Si", 0.8333, 0.5, 0.4328], ["Si", 0.0, 0.8333, 0.4328], ["Si", 0.0, 0.3333, 0.4328], ["C", 1.0, 0.5, 0.4192], ["C", 0.1667, 0.8333, 0.4192], ["C", 0.0, 0.0, 0.4192], ["C", 0.1667, 0.3333, 0.4192], ["C", 0.3333, 0.6667, 0.4192], ["C", 0.3333, 0.1667, 0.4192], ["C", 0.5, 0.5, 0.4192], ["C", 0.6667, 0.8333, 0.4192], ["C", 0.5, 1.0, 0.4192], ["C", 0.6667, 0.3333, 0.4192], ["C", 0.8333, 0.6667, 0.4192], ["C", 0.8333, 0.1667, 0.4192], ["Si", 1.0, 0.5, 0.3779], ["Si", 0.1667, 0.8333, 0.3779], ["Si", 0.0, 0.0, 0.3779], ["Si", 0.1667, 0.3333, 0.3779], ["Si", 0.3333, 0.6667, 0.3779], ["Si", 0.3333, 0.1667, 0.3779], ["Si", 0.5, 0.5, 0.3779], ["Si", 0.6667, 0.8333, 0.3779], ["Si", 0.5, 1.0, 0.3779], ["Si", 0.6667, 0.3333, 0.3779], ["Si", 0.8333, 0.6667, 0.3779], ["Si", 0.8333, 0.1667, 0.3779], ["C", 0.1667, 0.6667, 0.3642], ["C", 0.3333, 0.0, 0.3642], ["C", 0.1667, 0.1667, 0.3642], ["C", 0.3333, 0.5, 0.3642], ["C", 0.5, 0.8333, 0.3642], ["C", 0.5, 0.3333, 0.3642], ["C", 0.6667, 0.6667, 0.3642], ["C", 0.8333, 0.0, 0.3642], ["C", 0.6667, 0.1667, 0.3642], ["C", 0.8333, 0.5, 0.3642], ["C", 0.0, 0.8333, 0.3642], ["C", 0.0, 0.3333, 0.3642], ["H", 0.1667, 0.6667, 0.3408], ["H", 0.3333, 0.0, 0.3408], ["H", 0.1667, 0.1667, 0.3408], ["H", 0.3333, 0.5, 0.3408], ["H", 0.5, 0.8333, 0.3408], ["H", 0.5, 0.3333, 0.3408], ["H", 0.6667, 0.6667, 0.3408], ["H", 0.8333, 0.0, 0.3408], ["H", 0.6667, 0.1667, 0.3408], ["H", 0.8333, 0.5, 0.3408], ["H", 0.0, 0.8333, 0.3408], ["H", 0.0, 0.3333, 0.3408], ["Si", 0.0063, 0.5013, 0.9991], ["Si", 0.1703, 0.832, 0.9995], ["Si", 0.9979, 0.9996, 0.9994], ["Si", 0.1655, 0.3309, 0.9997], ["Si", 0.3356, 0.6661, 0.999], ["Si", 0.3321, 0.1647, 0.0009], ["Si", 0.4978, 0.4997, 0.0025], ["Si", 0.6641, 0.834, 0.9985], ["Si", 0.5023, 0.0032, 0.0024], ["Si", 0.6613, 0.3301, 0.0009], ["Si", 0.8281, 0.6639, 0.9959], ["Si", 0.8327, 0.1693, 0.0003], ["C", 0.1689, 0.6665, 0.0136], ["C", 0.3331, 0.0002, 0.0142], ["C", 0.1647, 0.1648, 0.0134], ["C", 0.3294, 0.4972, 0.014], ["C", 0.5008, 0.834, 0.0138], ["C", 0.4972, 0.3318, 0.0148], ["C", 0.6671, 0.6687, 0.0128], ["C", 0.8316, 0.9996, 0.0127], ["C", 0.6683, 0.1688, 0.0149], ["C", 0.8338, 0.5, 0.0116], ["C", 0.9981, 0.8312, 0.0114], ["C", 0.0017, 0.3336, 0.0134], ["Si", 0.1671, 0.6666, 0.0547], ["Si", 0.3329, 0.9997, 0.0552], ["Si", 0.1662, 0.1664, 0.0549], ["Si", 0.3318, 0.4994, 0.0551], ["Si", 0.5002, 0.833, 0.0549], ["Si", 0.4995, 0.3329, 0.0555], ["Si", 0.6676, 0.6678, 0.0545], ["Si", 0.8326, 0.9994, 0.0545], ["Si", 0.6674, 0.1672, 0.0555], ["Si", 0.8338, 0.5007, 0.054], ["Si", 0.9991, 0.8324, 0.0539], ["Si", 0.0008, 0.3338, 0.0548], ["C", 0.1667, 0.5, 0.0685], ["C", 0.3333, 0.8333, 0.0685], ["C", 0.1667, 1.0, 0.0685], ["C", 0.3333, 0.3333, 0.0685], ["C", 0.5, 0.6667, 0.0685], ["C", 0.5, 0.1667, 0.0685], ["C", 0.6667, 0.5, 0.0685], ["C", 0.8333, 0.8333, 0.0685], ["C", 0.6667, 1.0, 0.0685], ["C", 0.8333, 0.3333, 0.0685], ["C", 0.0, 0.6667, 0.0685], ["C", 0.0, 0.1667, 0.0685], ["Si", 0.1667, 0.5, 0.1098], ["Si", 0.3333, 0.8333, 0.1098], ["Si", 0.1667, 1.0, 0.1098], ["Si", 0.3333, 0.3333, 0.1098], ["Si", 0.5, 0.6667, 0.1098], ["Si", 0.5, 0.1667, 0.1098], ["Si", 0.6667, 0.5, 0.1098], ["Si", 0.8333, 0.8333, 0.1098], ["Si", 0.6667, 1.0, 0.1098], ["Si", 0.8333, 0.3333, 0.1098], ["Si", 0.0, 0.6667, 0.1098], ["Si", 0.0, 0.1667, 0.1098], ["C", 0.1667, 0.6667, 0.1235], ["C", 0.3333, 0.0, 0.1235], ["C", 0.1667, 0.1667, 0.1235], ["C", 0.3333, 0.5, 0.1235], ["C", 0.5, 0.8333, 0.1235], ["C", 0.5, 0.3333, 0.1235], ["C", 0.6667, 0.6667, 0.1235], ["C", 0.8333, 0.0, 0.1235], ["C", 0.6667, 0.1667, 0.1235], ["C", 0.8333, 0.5, 0.1235], ["C", 0.0, 0.8333, 0.1235], ["C", 0.0, 0.3333, 0.1235], ["Si", 0.1667, 0.6667, 0.1647], ["Si", 0.3333, 0.0, 0.1647], ["Si", 0.1667, 0.1667, 0.1647], ["Si", 0.3333, 0.5, 0.1647], ["Si", 0.5, 0.8333, 0.1647], ["Si", 0.5, 0.3333, 0.1647], ["Si", 0.6667, 0.6667, 0.1647], ["Si", 0.8333, 0.0, 0.1647], ["Si", 0.6667, 0.1667, 0.1647], ["Si", 0.8333, 0.5, 0.1647], ["Si", 0.0, 0.8333, 0.1647], ["Si", 0.0, 0.3333, 0.1647], ["C", 1.0, 0.5, 0.1783], ["C", 0.1667, 0.8333, 0.1783], ["C", 0.0, 0.0, 0.1783], ["C", 0.1667, 0.3333, 0.1783], ["C", 0.3333, 0.6667, 0.1783], ["C", 0.3333, 0.1667, 0.1783], ["C", 0.5, 0.5, 0.1783], ["C", 0.6667, 0.8333, 0.1783], ["C", 0.5, 1.0, 0.1783], ["C", 0.6667, 0.3333, 0.1783], ["C", 0.8333, 0.6667, 0.1783], ["C", 0.8333, 0.1667, 0.1783], ["Si", 1.0, 0.5, 0.2196], ["Si", 0.1667, 0.8333, 0.2196], ["Si", 0.0, 0.0, 0.2196], ["Si", 0.1667, 0.3333, 0.2196], ["Si", 0.3333, 0.6667, 0.2196], ["Si", 0.3333, 0.1667, 0.2196], ["Si", 0.5, 0.5, 0.2196], ["Si", 0.6667, 0.8333, 0.2196], ["Si", 0.5, 1.0, 0.2196], ["Si", 0.6667, 0.3333, 0.2196], ["Si", 0.8333, 0.6667, 0.2196], ["Si", 0.8333, 0.1667, 0.2196], ["C", 0.1667, 0.6667, 0.2333], ["C", 0.3333, 0.0, 0.2333], ["C", 0.1667, 0.1667, 0.2333], ["C", 0.3333, 0.5, 0.2333], ["C", 0.5, 0.8333, 0.2333], ["C", 0.5, 0.3333, 0.2333], ["C", 0.6667, 0.6667, 0.2333], ["C", 0.8333, 0.0, 0.2333], ["C", 0.6667, 0.1667, 0.2333], ["C", 0.8333, 0.5, 0.2333], ["C", 0.0, 0.8333, 0.2333], ["C", 0.0, 0.3333, 0.2333], ["H", 0.1667, 0.6667, 0.2567], ["H", 0.3333, 0.0, 0.2567], ["H", 0.1667, 0.1667, 0.2567], ["H", 0.3333, 0.5, 0.2567], ["H", 0.5, 0.8333, 0.2567], ["H", 0.5, 0.3333, 0.2567], ["H", 0.6667, 0.6667, 0.2567], ["H", 0.8333, 0.0, 0.2567], ["H", 0.6667, 0.1667, 0.2567], ["H", 0.8333, 0.5, 0.2567], ["H", 0.0, 0.8333, 0.2567], ["H", 0.0, 0.3333, 0.2567], ["Ga", 0.0057, 0.843, 0.7909], ["O", 0.4909, 0.0011, 0.6346], ["N", 0.1381, 0.6795, 0.8525], ["Er", 0.0033, 0.0219, 0.7155], ["N", 0.2541, 0.4794, 0.891], ["Ga", 0.2518, 0.586, 0.8569], ["Ga", 0.456, 0.9097, 0.8755], ["N", 0.3983, 0.8802, 0.9137], ["Er", 0.6275, 0.647, 0.932], ["O", 0.2206, 0.0365, 0.6998], ["O", 0.497, 0.609, 0.803], ["O", 0.4816, 0.4374, 0.8469], ["Er", 0.8296, 0.4573, 0.9387], ["O", 0.8395, 0.1793, 0.9647], ["Er", 0.3349, 0.4437, 0.6644], ["O", 0.0191, 0.4997, 0.9633], ["Er", 0.9356, 0.495, 0.8237], ["O", 0.9229, 0.0387, 0.8474], ["Ga", 0.3771, 0.3916, 0.8824], ["O", 0.6525, 0.9423, 0.6802], ["Ga", 0.7437, 0.1539, 0.6947], ["N", 0.4673, 0.3707, 0.9153], ["O", 0.0082, 0.6357, 0.9134], ["O", 0.6585, 0.3337, 0.6337], ["O", 0.1457, 0.8177, 0.634], ["N", 0.3484, 0.6685, 0.9623], ["O", 0.6464, 0.8996, 0.7955], ["Ga", 0.2064, 0.7288, 0.7668], ["O", 0.5164, 0.5074, 0.6323], ["O", 0.6528, 0.8344, 0.9615], ["O", 0.441, 0.7565, 0.8511], ["O", 0.7265, 0.7583, 0.8888], ["O", 0.3474, 0.6713, 0.6345], ["Ga", 0.8878, 0.9455, 0.8834], ["Er", 0.8595, 0.5377, 0.7148], ["Er", 0.7538, 0.0719, 0.8262], ["O", 0.858, 0.8578, 0.6784], ["O", 0.5738, 0.1281, 0.7068], ["O", 0.4895, 0.4947, 0.9672], ["Er", 0.0764, 0.2702, 0.8617], ["O", 0.2824, 0.9006, 0.7442], ["Ga", 0.2155, 0.8613, 0.706], ["O", 0.066, 0.9686, 0.7604], ["O", 0.6135, 0.1312, 0.8058], ["O", 0.1544, 0.4772, 0.6819], ["Ga", 0.1842, 0.018, 0.8601], ["Ga", 0.7898, 0.1829, 0.8891], ["N", 0.9252, 0.1577, 0.6873], ["Er", 0.0262, 0.8386, 0.9371], ["Ga", 0.8376, 0.0022, 0.655], ["Ga", 0.9869, 0.3286, 0.6591], ["O", 0.141, 0.9385, 0.8215], ["N", 0.6698, 0.5299, 0.7448], ["Er", 0.4986, 0.2387, 0.8189], ["Er", 0.6622, 0.7313, 0.7663], ["O", 0.9971, 0.0085, 0.9626], ["N", 0.1814, 0.4459, 0.8259], ["Er", 0.6913, 0.6387, 0.8403], ["Ga", 0.3438, 0.3377, 0.9467], ["O", 0.4144, 0.3268, 0.6923], ["Er", 0.5223, 0.0046, 0.7634], ["Ga", 0.2444, 0.8399, 0.8277], ["O", 0.7863, 0.8793, 0.7319], ["Ga", 0.3396, 0.429, 0.8146], ["Ga", 0.6776, 0.7977, 0.699], ["Ga", 0.4651, 0.7625, 0.81], ["N", 0.4937, 0.6253, 0.6981], ["O", 0.708, 0.2653, 0.9104], ["Ga", 0.3755, 0.6976, 0.7164], ["O", 0.9861, 0.9795, 0.633], ["O", 0.5117, 0.0148, 0.9667], ["O", 0.8506, 0.3821, 0.7507], ["N", 0.8162, 0.6585, 0.9576], ["Ga", 0.9687, 0.152, 0.9438], ["O", 0.1813, 0.8347, 0.9641], ["Er", 0.2807, 0.1618, 0.7543], ["O", 0.6427, 0.3155, 0.9655], ["O", 0.3361, 0.1825, 0.6339], ["Ga", 0.1534, 0.6522, 0.664], ["O", 0.5044, 0.2106, 0.7652], ["O", 0.1953, 0.5966, 0.7389], ["O", 0.8175, 0.7612, 0.8022], ["O", 0.6661, 0.8515, 0.6324], ["O", 0.1497, 0.3302, 0.6336], ["O", 0.7043, 0.5388, 0.6852], ["O", 0.1644, 0.3142, 0.9619], ["O", 0.3329, 0.275, 0.7963], ["Ga", 0.4828, 0.8496, 0.9471], ["O", 0.4999, 0.7991, 0.7459], ["Er", 0.2062, 0.6193, 0.9254], ["Ga", 0.6776, 0.5026, 0.6477], ["N", 0.332, 0.7946, 0.6851], ["O", 0.0323, 0.679, 0.7859], ["O", 0.8359, 0.6655, 0.6315], ["O", 0.1411, 0.2425, 0.7356], ["N", 0.0442, 0.8977, 0.8874], ["Ga", 0.0099, 0.7078, 0.8762], ["Er", 0.4954, 0.1547, 0.9319], ["Er", 0.0418, 0.3681, 0.7251], ["O", 0.8803, 0.2942, 0.8535], ["O", 0.6484, 0.0295, 0.8682], ["O", 0.8446, 0.1678, 0.6329], ["O", 0.7077, 0.4311, 0.807], ["N", 0.0381, 0.7176, 0.6877], ["N", 0.9238, 0.1249, 0.9045], ["Er", 0.4245, 0.1418, 0.673], ["O", 0.2442, 0.2077, 0.8643], ["N", 0.3449, 0.8268, 0.796], ["Ga", 0.4849, 0.8489, 0.6562], ["O", 0.3632, 0.0054, 0.8545], ["Ga", 0.9826, 0.8076, 0.657], ["Ga", 0.5497, 0.4884, 0.7124], ["Ga", 0.6849, 0.3863, 0.7664], ["O", 0.8448, 0.5819, 0.856], ["O", 0.0176, 0.5012, 0.635], ["O", 0.3341, 0.1702, 0.9645], ["O", 0.8664, 0.3649, 0.6889]]}, "structure_after_r2scan": {"lattice_angstrom": [[9.228, 5.328, 0.0], [-9.228, 5.328, 0.0], [0.0, 0.0, 45.866]], "sites_fractional": [["Si", 0.0039, 0.5017, 0.5987], ["Si", 0.1651, 0.8326, 0.5986], ["Si", 0.9994, 0.9981, 0.5975], ["Si", 0.1624, 0.3305, 0.5981], ["Si", 0.3369, 0.6678, 0.5985], ["Si", 0.3325, 0.1691, 0.5987], ["Si", 0.5016, 0.5006, 0.5961], ["Si", 0.6672, 0.8373, 0.5974], ["Si", 0.4967, 0.0006, 0.5988], ["Si", 0.6647, 0.3311, 0.5975], ["Si", 0.8354, 0.6684, 0.5955], ["Si", 0.834, 0.1673, 0.5971], ["C", 0.1693, 0.6677, 0.5849], ["C", 0.3313, 0.0006, 0.5848], ["C", 0.165, 0.1662, 0.5844], ["C", 0.3324, 0.4989, 0.5848], ["C", 0.4994, 0.8347, 0.5842], ["C", 0.5001, 0.3335, 0.5834], ["C", 0.6677, 0.6692, 0.5836], ["C", 0.8347, 0.0013, 0.5836], ["C", 0.6654, 0.1653, 0.5846], ["C", 0.8348, 0.4993, 0.5844], ["C", 0.0013, 0.8338, 0.5834], ["C", 0.9993, 0.3347, 0.5839], ["Si", 0.1674, 0.667, 0.5432], ["Si", 0.3327, 0.9999, 0.5433], ["Si", 0.1662, 0.1665, 0.543], ["Si", 0.3328, 0.4996, 0.543], ["Si", 0.4995, 0.8337, 0.5429], ["Si", 0.4997, 0.3329, 0.5426], ["Si", 0.6668, 0.6673, 0.5424], ["Si", 0.8337, 0.0003, 0.5426], ["Si", 0.666, 0.1661, 0.543], ["Si", 0.8338, 0.4994, 0.5428], ["Si", 0.0006, 0.8338, 0.5424], ["Si", 0.9998, 0.3337, 0.5428], ["C", 0.1667, 0.5, 0.529], ["C", 0.3333, 0.8333, 0.529], ["C", 0.1667, 1.0, 0.529], ["C", 0.3333, 0.3333, 0.529], ["C", 0.5, 0.6667, 0.529], ["C", 0.5, 0.1667, 0.529], ["C", 0.6667, 0.5, 0.529], ["C", 0.8333, 0.8333, 0.529], ["C", 0.6667, 1.0, 0.529], ["C", 0.8333, 0.3333, 0.529], ["C", 0.0, 0.6667, 0.529], ["C", 0.0, 0.1667, 0.529], ["Si", 0.1667, 0.5, 0.4877], ["Si", 0.3333, 0.8333, 0.4877], ["Si", 0.1667, 1.0, 0.4877], ["Si", 0.3333, 0.3333, 0.4877], ["Si", 0.5, 0.6667, 0.4877], ["Si", 0.5, 0.1667, 0.4877], ["Si", 0.6667, 0.5, 0.4877], ["Si", 0.8333, 0.8333, 0.4877], ["Si", 0.6667, 1.0, 0.4877], ["Si", 0.8333, 0.3333, 0.4877], ["Si", 0.0, 0.6667, 0.4877], ["Si", 0.0, 0.1667, 0.4877], ["C", 0.1667, 0.6667, 0.4739], ["C", 0.3333, 0.0, 0.4739], ["C", 0.1667, 0.1667, 0.4739], ["C", 0.3333, 0.5, 0.4739], ["C", 0.5, 0.8333, 0.4739], ["C", 0.5, 0.3333, 0.4739], ["C", 0.6667, 0.6667, 0.4739], ["C", 0.8333, 0.0, 0.4739], ["C", 0.6667, 0.1667, 0.4739], ["C", 0.8333, 0.5, 0.4739], ["C", 0.0, 0.8333, 0.4739], ["C", 0.0, 0.3333, 0.4739], ["Si", 0.1667, 0.6667, 0.4328], ["Si", 0.3333, 0.0, 0.4328], ["Si", 0.1667, 0.1667, 0.4328], ["Si", 0.3333, 0.5, 0.4328], ["Si", 0.5, 0.8333, 0.4328], ["Si", 0.5, 0.3333, 0.4328], ["Si", 0.6667, 0.6667, 0.4328], ["Si", 0.8333, 0.0, 0.4328], ["Si", 0.6667, 0.1667, 0.4328], ["Si", 0.8333, 0.5, 0.4328], ["Si", 0.0, 0.8333, 0.4328], ["Si", 0.0, 0.3333, 0.4328], ["C", 1.0, 0.5, 0.4192], ["C", 0.1667, 0.8333, 0.4192], ["C", 0.0, 0.0, 0.4192], ["C", 0.1667, 0.3333, 0.4192], ["C", 0.3333, 0.6667, 0.4192], ["C", 0.3333, 0.1667, 0.4192], ["C", 0.5, 0.5, 0.4192], ["C", 0.6667, 0.8333, 0.4192], ["C", 0.5, 1.0, 0.4192], ["C", 0.6667, 0.3333, 0.4192], ["C", 0.8333, 0.6667, 0.4192], ["C", 0.8333, 0.1667, 0.4192], ["Si", 1.0, 0.5, 0.3779], ["Si", 0.1667, 0.8333, 0.3779], ["Si", 0.0, 0.0, 0.3779], ["Si", 0.1667, 0.3333, 0.3779], ["Si", 0.3333, 0.6667, 0.3779], ["Si", 0.3333, 0.1667, 0.3779], ["Si", 0.5, 0.5, 0.3779], ["Si", 0.6667, 0.8333, 0.3779], ["Si", 0.5, 1.0, 0.3779], ["Si", 0.6667, 0.3333, 0.3779], ["Si", 0.8333, 0.6667, 0.3779], ["Si", 0.8333, 0.1667, 0.3779], ["C", 0.1667, 0.6667, 0.3642], ["C", 0.3333, 0.0, 0.3642], ["C", 0.1667, 0.1667, 0.3642], ["C", 0.3333, 0.5, 0.3642], ["C", 0.5, 0.8333, 0.3642], ["C", 0.5, 0.3333, 0.3642], ["C", 0.6667, 0.6667, 0.3642], ["C", 0.8333, 0.0, 0.3642], ["C", 0.6667, 0.1667, 0.3642], ["C", 0.8333, 0.5, 0.3642], ["C", 0.0, 0.8333, 0.3642], ["C", 0.0, 0.3333, 0.3642], ["H", 0.1667, 0.6667, 0.3408], ["H", 0.3333, 0.0, 0.3408], ["H", 0.1667, 0.1667, 0.3408], ["H", 0.3333, 0.5, 0.3408], ["H", 0.5, 0.8333, 0.3408], ["H", 0.5, 0.3333, 0.3408], ["H", 0.6667, 0.6667, 0.3408], ["H", 0.8333, 0.0, 0.3408], ["H", 0.6667, 0.1667, 0.3408], ["H", 0.8333, 0.5, 0.3408], ["H", 0.0, 0.8333, 0.3408], ["H", 0.0, 0.3333, 0.3408], ["Si", 0.0054, 0.4997, 0.9991], ["Si", 0.1691, 0.8311, 0.9993], ["Si", 0.9979, 0.9985, 0.9993], ["Si", 0.1651, 0.3297, 0.9998], ["Si", 0.334, 0.6646, 0.9988], ["Si", 0.3323, 0.1643, 0.0007], ["Si", 0.4972, 0.4987, 0.0024], ["Si", 0.6632, 0.8327, 0.9985], ["Si", 0.5017, 0.0021, 0.002], ["Si", 0.6611, 0.3289, 0.0009], ["Si", 0.8273, 0.6621, 0.9961], ["Si", 0.8326, 0.168, 0.0002], ["C", 0.1677, 0.6656, 0.0135], ["C", 0.3328, 0.9992, 0.0139], ["C", 0.1647, 0.1637, 0.0133], ["C", 0.3292, 0.4965, 0.014], ["C", 0.4999, 0.8331, 0.0137], ["C", 0.4974, 0.3315, 0.0147], ["C", 0.6663, 0.6674, 0.0128], ["C", 0.8315, 0.9985, 0.0126], ["C", 0.6677, 0.1673, 0.0146], ["C", 0.8333, 0.4985, 0.0116], ["C", 0.9977, 0.8304, 0.0114], ["C", 0.0012, 0.3325, 0.0134], ["Si", 0.1669, 0.6663, 0.0545], ["Si", 0.3329, 0.9997, 0.055], ["Si", 0.1662, 0.1661, 0.0548], ["Si", 0.3316, 0.4991, 0.055], ["Si", 0.5, 0.8329, 0.0548], ["Si", 0.4994, 0.3327, 0.0554], ["Si", 0.6674, 0.6675, 0.0544], ["Si", 0.8325, 0.9992, 0.0544], ["Si", 0.6672, 0.1669, 0.0553], ["Si", 0.8337, 0.5003, 0.054], ["Si", 0.9989, 0.8322, 0.0539], ["Si", 0.0007, 0.3335, 0.0547], ["C", 0.1667, 0.5, 0.0685], ["C", 0.3333, 0.8333, 0.0685], ["C", 0.1667, 1.0, 0.0685], ["C", 0.3333, 0.3333, 0.0685], ["C", 0.5, 0.6667, 0.0685], ["C", 0.5, 0.1667, 0.0685], ["C", 0.6667, 0.5, 0.0685], ["C", 0.8333, 0.8333, 0.0685], ["C", 0.6667, 1.0, 0.0685], ["C", 0.8333, 0.3333, 0.0685], ["C", 0.0, 0.6667, 0.0685], ["C", 0.0, 0.1667, 0.0685], ["Si", 0.1667, 0.5, 0.1098], ["Si", 0.3333, 0.8333, 0.1098], ["Si", 0.1667, 1.0, 0.1098], ["Si", 0.3333, 0.3333, 0.1098], ["Si", 0.5, 0.6667, 0.1098], ["Si", 0.5, 0.1667, 0.1098], ["Si", 0.6667, 0.5, 0.1098], ["Si", 0.8333, 0.8333, 0.1098], ["Si", 0.6667, 1.0, 0.1098], ["Si", 0.8333, 0.3333, 0.1098], ["Si", 0.0, 0.6667, 0.1098], ["Si", 0.0, 0.1667, 0.1098], ["C", 0.1667, 0.6667, 0.1235], ["C", 0.3333, 0.0, 0.1235], ["C", 0.1667, 0.1667, 0.1235], ["C", 0.3333, 0.5, 0.1235], ["C", 0.5, 0.8333, 0.1235], ["C", 0.5, 0.3333, 0.1235], ["C", 0.6667, 0.6667, 0.1235], ["C", 0.8333, 0.0, 0.1235], ["C", 0.6667, 0.1667, 0.1235], ["C", 0.8333, 0.5, 0.1235], ["C", 0.0, 0.8333, 0.1235], ["C", 0.0, 0.3333, 0.1235], ["Si", 0.1667, 0.6667, 0.1647], ["Si", 0.3333, 0.0, 0.1647], ["Si", 0.1667, 0.1667, 0.1647], ["Si", 0.3333, 0.5, 0.1647], ["Si", 0.5, 0.8333, 0.1647], ["Si", 0.5, 0.3333, 0.1647], ["Si", 0.6667, 0.6667, 0.1647], ["Si", 0.8333, 0.0, 0.1647], ["Si", 0.6667, 0.1667, 0.1647], ["Si", 0.8333, 0.5, 0.1647], ["Si", 0.0, 0.8333, 0.1647], ["Si", 0.0, 0.3333, 0.1647], ["C", 1.0, 0.5, 0.1783], ["C", 0.1667, 0.8333, 0.1783], ["C", 0.0, 0.0, 0.1783], ["C", 0.1667, 0.3333, 0.1783], ["C", 0.3333, 0.6667, 0.1783], ["C", 0.3333, 0.1667, 0.1783], ["C", 0.5, 0.5, 0.1783], ["C", 0.6667, 0.8333, 0.1783], ["C", 0.5, 1.0, 0.1783], ["C", 0.6667, 0.3333, 0.1783], ["C", 0.8333, 0.6667, 0.1783], ["C", 0.8333, 0.1667, 0.1783], ["Si", 1.0, 0.5, 0.2196], ["Si", 0.1667, 0.8333, 0.2196], ["Si", 0.0, 0.0, 0.2196], ["Si", 0.1667, 0.3333, 0.2196], ["Si", 0.3333, 0.6667, 0.2196], ["Si", 0.3333, 0.1667, 0.2196], ["Si", 0.5, 0.5, 0.2196], ["Si", 0.6667, 0.8333, 0.2196], ["Si", 0.5, 1.0, 0.2196], ["Si", 0.6667, 0.3333, 0.2196], ["Si", 0.8333, 0.6667, 0.2196], ["Si", 0.8333, 0.1667, 0.2196], ["C", 0.1667, 0.6667, 0.2333], ["C", 0.3333, 0.0, 0.2333], ["C", 0.1667, 0.1667, 0.2333], ["C", 0.3333, 0.5, 0.2333], ["C", 0.5, 0.8333, 0.2333], ["C", 0.5, 0.3333, 0.2333], ["C", 0.6667, 0.6667, 0.2333], ["C", 0.8333, 0.0, 0.2333], ["C", 0.6667, 0.1667, 0.2333], ["C", 0.8333, 0.5, 0.2333], ["C", 0.0, 0.8333, 0.2333], ["C", 0.0, 0.3333, 0.2333], ["H", 0.1667, 0.6667, 0.2567], ["H", 0.3333, 0.0, 0.2567], ["H", 0.1667, 0.1667, 0.2567], ["H", 0.3333, 0.5, 0.2567], ["H", 0.5, 0.8333, 0.2567], ["H", 0.5, 0.3333, 0.2567], ["H", 0.6667, 0.6667, 0.2567], ["H", 0.8333, 0.0, 0.2567], ["H", 0.6667, 0.1667, 0.2567], ["H", 0.8333, 0.5, 0.2567], ["H", 0.0, 0.8333, 0.2567], ["H", 0.0, 0.3333, 0.2567], ["Ga", 0.9977, 0.8355, 0.7918], ["O", 0.4877, 0.9993, 0.6347], ["N", 0.13, 0.6693, 0.8532], ["Er", 0.9975, 0.0183, 0.7166], ["N", 0.2462, 0.4716, 0.8919], ["Ga", 0.2453, 0.5775, 0.8576], ["Ga", 0.452, 0.9036, 0.8756], ["N", 0.3913, 0.8689, 0.9136], ["Er", 0.6279, 0.6452, 0.9332], ["O", 0.216, 0.0344, 0.7024], ["O", 0.4945, 0.6009, 0.8033], ["O", 0.482, 0.434, 0.8471], ["Er", 0.8306, 0.4563, 0.939], ["O", 0.8399, 0.1773, 0.9646], ["Er", 0.3377, 0.4541, 0.6638], ["O", 0.0166, 0.498, 0.9631], ["Er", 0.928, 0.4927, 0.8244], ["O", 0.9143, 0.0326, 0.8478], ["Ga", 0.3731, 0.3863, 0.8826], ["O", 0.648, 0.9421, 0.6813], ["Ga", 0.7418, 0.1581, 0.6923], ["N", 0.4662, 0.3674, 0.9153], ["O", 0.0038, 0.6315, 0.9137], ["O", 0.6593, 0.3338, 0.6334], ["O", 0.1442, 0.8164, 0.6345], ["N", 0.3445, 0.6658, 0.9621], ["O", 0.6425, 0.8913, 0.7972], ["Ga", 0.1946, 0.714, 0.7673], ["O", 0.5143, 0.5065, 0.6324], ["O", 0.6498, 0.8287, 0.9616], ["O", 0.4366, 0.7475, 0.8519], ["O", 0.7228, 0.753, 0.8894], ["O", 0.3491, 0.6709, 0.635], ["Ga", 0.8859, 0.9426, 0.884], ["Er", 0.8529, 0.5281, 0.7129], ["Er", 0.7457, 0.0671, 0.8272], ["O", 0.8561, 0.8577, 0.6795], ["O", 0.5744, 0.1456, 0.7016], ["O", 0.4883, 0.4942, 0.9669], ["Er", 0.0707, 0.262, 0.8616], ["O", 0.2757, 0.8891, 0.7455], ["Ga", 0.2107, 0.8575, 0.707], ["O", 0.0624, 0.963, 0.7614], ["O", 0.5824, 0.0994, 0.8095], ["O", 0.1561, 0.4766, 0.6823], ["Ga", 0.1829, 0.0125, 0.8608], ["Ga", 0.7875, 0.1796, 0.8894], ["N", 0.9239, 0.1564, 0.6874], ["Er", 0.0216, 0.8326, 0.9373], ["Ga", 0.8366, 0.001, 0.6553], ["Ga", 0.9909, 0.3286, 0.6586], ["O", 0.1322, 0.9275, 0.8227], ["N", 0.6629, 0.5218, 0.745], ["Er", 0.4975, 0.2361, 0.8174], ["Er", 0.6575, 0.7239, 0.7669], ["O", 0.9966, 0.0043, 0.9624], ["N", 0.1798, 0.4364, 0.827], ["Er", 0.6846, 0.6428, 0.842], ["Ga", 0.3429, 0.337, 0.9466], ["O", 0.404, 0.328, 0.6914], ["Er", 0.5041, 0.9843, 0.7673], ["Ga", 0.2368, 0.8296, 0.8283], ["O", 0.7837, 0.874, 0.7335], ["Ga", 0.3375, 0.4205, 0.8152], ["Ga", 0.6758, 0.7998, 0.7], ["Ga", 0.4602, 0.7519, 0.8109], ["N", 0.4932, 0.6265, 0.6988], ["O", 0.7083, 0.2645, 0.911], ["Ga", 0.3724, 0.6946, 0.7172], ["O", 0.9852, 0.9779, 0.6335], ["O", 0.5109, 0.0128, 0.9662], ["O", 0.847, 0.3738, 0.7485], ["N", 0.815, 0.6551, 0.9577], ["Ga", 0.9705, 0.1511, 0.944], ["O", 0.1767, 0.8333, 0.9639], ["Er", 0.2722, 0.1529, 0.7545], ["O", 0.6442, 0.3153, 0.9654], ["O", 0.3342, 0.1798, 0.6336], ["Ga", 0.1509, 0.6515, 0.6642], ["O", 0.4986, 0.1965, 0.766], ["O", 0.1899, 0.5866, 0.7392], ["O", 0.8082, 0.7506, 0.8028], ["O", 0.668, 0.8543, 0.6328], ["O", 0.1529, 0.3316, 0.6339], ["O", 0.6968, 0.5289, 0.6851], ["O", 0.1631, 0.3116, 0.9621], ["O", 0.3291, 0.267, 0.796], ["Ga", 0.4796, 0.8457, 0.9469], ["O", 0.4955, 0.7925, 0.7475], ["Er", 0.2043, 0.6179, 0.9254], ["Ga", 0.6746, 0.4999, 0.6473], ["N", 0.328, 0.7924, 0.686], ["O", 0.0242, 0.6696, 0.7875], ["O", 0.8341, 0.6644, 0.6319], ["O", 0.1328, 0.2333, 0.7365], ["N", 0.0412, 0.8939, 0.8883], ["Ga", 0.0036, 0.703, 0.8764], ["Er", 0.4986, 0.1584, 0.933], ["Er", 0.0385, 0.3623, 0.7241], ["O", 0.8759, 0.2886, 0.8531], ["O", 0.6466, 0.0218, 0.8693], ["O", 0.8458, 0.1685, 0.6332], ["O", 0.7086, 0.4094, 0.8056], ["N", 0.0335, 0.7152, 0.6881], ["N", 0.9236, 0.1235, 0.9046], ["Er", 0.4119, 0.1433, 0.6733], ["O", 0.2373, 0.2016, 0.865], ["N", 0.3324, 0.8065, 0.797], ["Ga", 0.4813, 0.851, 0.657], ["O", 0.3554, 0.9944, 0.8553], ["Ga", 0.9802, 0.8075, 0.6571], ["Ga", 0.5446, 0.4851, 0.7122], ["Ga", 0.681, 0.3746, 0.7646], ["O", 0.8383, 0.5835, 0.8549], ["O", 0.0196, 0.5014, 0.635], ["O", 0.3363, 0.1706, 0.9643], ["O", 0.8715, 0.3678, 0.6877]]}, "definitions": "The barrier for holes is the channel's valence edge less the insulator's, and that for electrons is the insulator's conduction edge less the channel's. By our own rule, the glass's valence edge passes over one filled level for every 20 anions, which in oxides usually puts it 0.2 to 0.7 eV under the highest, and with nitrogen can put it further. Its conduction edge passes over up to as many empty levels that are spread over fewer than ten atoms.", "run_times": ["r²SCAN and HSE06 on the channel's crystal in our DFT code (8 atoms): 8 s on 16 vCPUs (Intel Xeon).", "melt, quench and vibrations of the glass with PET-MAD, 6 runs (118 atoms): 2,318 to 2,436 s each on 4 vCPUs (AMD EPYC).", "r²SCAN relaxation of the glass in our DFT code, 6 runs (118 atoms): 229 to 570 s each on 16 vCPUs (AMD EPYC, Intel Xeon).", "levels of the glass in our DFT code, once with HSE06 and twice with dielectric-dependent PBE0, 6 runs (118 atoms): 442 to 750 s each on 16 vCPUs (AMD EPYC, Intel Xeon).", "melt and quench of the insulator on the channel with PET-MAD, 10 runs (285 atoms): 1,213 to 3,569 s each on 16 vCPUs (AMD EPYC).", "r²SCAN relaxation of the stack in our DFT code, 10 runs (381 atoms): 244 to 696 s each on 16 vCPUs (AMD EPYC, Intel Xeon)."]}